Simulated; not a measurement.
{"formula": "Bi2MnSnO6", "space_group": "R3", "property": "band gap", "method": {"name": "HSE06, without phonons or spin–orbit coupling, but for the values that name the coupling", "program": "dft", "known_error": "In our tests on 44 magnetic insulators of 3d metals, HSE06 missed the measured gap, mostly an edge of absorption, by 0.7 eV on average, and was usually too wide."}, "notes": ["Whether the gap is direct is judged in the zone of the magnetic cell, which is twice as large as the crystal's primitive cell and folds its bands.", "Excitations within a partly filled d shell can absorb light far below this gap.", "That is with the moments along c, and is only an estimate, since a magnet's band edges may be other states in the two methods.", "The remaining notes are on the crystal's structure and ground state.", "r²SCAN+U can choose the wrong magnetic order, or give one to a crystal that really has none."], "values": {"band_gap_eV": 3.31, "gap_type": "indirect", "least_direct_gap_eV": 3.36, "band_gap_with_spin_orbit_eV": 2.92, "sizes_of_the_largest_moments_within_atomic_spheres_μB": {"Mn": 4.19}}, "structure": {"cell": {"a": 5.786, "c": 14.419}, "sites": [["Bi", "3a", 0, 0, 0], ["Bi", "3a", 0, 0, 0.4983], ["Mn", "3a", 0, 0, 0.2215], ["Sn", "3a", 0, 0, 0.7122], ["O", "9b", 0.095, 0.3506, 0.7767], ["O", "9b", 0.0969, 0.7238, 0.2787]], "relaxed_in": "r²SCAN+U (U = 1.7 eV on Mn)", "starting_structure": "a calculated one from the Alexandria database"}, "ground_state": {"method": "r²SCAN+U", "program": "dft", "energy_above_hull_meV_per_atom": 38, "band_gap_eV": 2.52, "band_gap_with_spin_orbit_eV": 2.13, "magnetic_order": "antiferromagnetic"}, "notes_on_the_results": {"notes": ["The gap with spin–orbit coupling is HSE06's, less the 0.39 eV that the coupling takes from the gap in r²SCAN+U on this structure."]}, "run_times": {"this_property": ["HSE06 single point with band energies (20 atoms, 24 k-points, bands at 6 k-points, spin-polarised): 87 s on 16 vCPUs (AMD EPYC)."]}}